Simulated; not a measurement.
{"formula": "AgPH2S4", "space_group": "P1", "property": "orbital make-up of the electronic states", "method": {"name": "r²SCAN, with Löwdin's projections of the states", "program": "our DFT code", "known_error": "In our tests on 61 crystals, our DFT code and VASP agreed within 0.05 eV on a centre and 1 point on a share nine times in ten, but another choice of orbitals often changes a share by 10 to 60% of itself, and typically moves a centre by 0.1 eV, or by 0.3 for an early metal's d and 0.7 for a metal's p."}, "notes": ["Our DFT code projects the states on free atoms' orbitals, made orthogonal by Löwdin's method, and our own script averages over energy, so counts and shares are approximate.", "A shell's centre is the mean energy of the middle 80% of its filled states, over all its element's atoms, and its marks are the means around their 10% and 90% points. Its count includes its share of the bonds, so a formally empty shell has one too.", "Energies are from the valence-band top, and states are counted down to −12 eV, or −17 for P 3p and S 3p. A shell may have gaps between its marks, so its centre is a mean and needn't be a level. Weight in a distant band can pull a mark far out, and the centre too.", "The shares of the highest filled and the lowest empty state are means over any states that are degenerate with them. Those within 0.3 eV can differ, since a flatter band nearby can outweigh that state.", "The rest of the states lies in shells that aren't named, such as most elements' outer s, or in no orbital, as between the atoms. Most metals' empty p shells aren't projected on, so their neighbours' counts and shares take in part of that weight.", "The remaining notes are on the crystal's structure and ground state.", "r²SCAN puts Cu's and Ag's filled d levels too high, so such a compound's gap is typically 0.6 to 1.1 eV too narrow, and can close."], "caution": "The crystal's structure or ground state is in some doubt; see the notes after the results.", "values": {"filled_shells": {"Ag 4d": {"electrons_per_atom": 9.9, "centre_eV": -2.65, "lower_mark_eV": -3.9, "upper_mark_eV": -0.9}, "P 3p": {"electrons_per_atom": 2.8, "centre_eV": null, "lower_mark_eV": null, "upper_mark_eV": -3.4}, "H 1s": {"electrons_per_atom": 0.6, "centre_eV": -6.04, "lower_mark_eV": -8.2, "upper_mark_eV": -3.5}, "S 3p": {"electrons_per_atom": 4.5, "centre_eV": -2.9, "lower_mark_eV": -6.6, "upper_mark_eV": -0.4}}, "shares_within_0.3_eV_of_the_valence_band_top_percent": {"S 3p": 76, "Ag 4d": 19, "P 3p": 1, "the rest": 4}, "shares_within_0.3_eV_of_the_conduction_band_bottom_percent": {"S 3p": 52, "P 3p": 9, "H 1s": 6, "Ag 4d": 1, "the rest": 32}, "shares_of_the_highest_filled_state_percent": {"S 3p": 80, "Ag 4d": 16, "H 1s": 1, "the rest": 2}, "shares_of_the_lowest_empty_state_percent": {"S 3p": 50, "P 3p": 10, "H 1s": 6, "Ag 4d": 1, "the rest": 32}}, "structure": {"cell": {"a": 6.367, "b": 5.809, "c": 5.716, "alpha": 91.73, "beta": 64.24, "gamma": 63.61}, "sites": [["Ag", "1a", 0, 0, 0], ["P", "1a", 0.5109, 0.2347, 0.7853], ["H", "1a", 0.1405, 0.4556, 0.6301], ["H", "1a", 0.5981, 0.8411, 0.434], ["S", "1a", 0.3064, 0.5388, 0.6352], ["S", "1a", 0.2681, 0.17, 0.0988], ["S", "1a", 0.7855, 0.8835, 0.4465], ["S", "1a", 0.7437, 0.3512, 0.8295]], "relaxed_in": "r²SCAN", "starting_structure": "a calculated one from the Alexandria database"}, "ground_state": {"method": "r²SCAN", "program": "our DFT code", "energy_above_hull_meV_per_atom": 17, "magnetic_order": "none"}, "notes_on_the_results": {"notes": ["Part of P 3p lies far down, among the s bands, which pull its lower mark down to −13.6 eV, and can pull its centre too, which comes out at −7.54 eV, so neither is given as a value.", "The remaining notes are on the crystal's structure and ground state.", "The crystal's relaxation moved far from the starting structure."]}, "run_times": {"this_property": ["Our DFT code, r²SCAN single point with density of states (8 atoms, 5×5×5 k-mesh, 11×11×11 k-mesh for the density of states): 77 s on 16 vCPUs (Intel Xeon)."]}}